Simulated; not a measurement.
{"formula": "Sc3SiSe2", "space_group": "C2/c", "property": "surface energy and work function", "of": {"face": "(1 1 0)", "termination": "half a plane of Sc, with Se at 0.46 Å beneath it as cut"}, "method": {"name": "r²SCAN on a slab", "program": "dft", "known_error": "In our r²SCAN tests, work functions were 0.2 eV too low on average and up to 0.7 (37 faces of 16 crystals), and five elements' mean surface energies within 21% of measurement; compounds' are untested."}, "notes": ["The surface stress is rough: in our test on one face of a metal, it went from 0.8 to 1.9 N/m with the mesh and the thickness.", "The cut leaves half of one plane on each side, and a face that ends in a whole plane can have very different values.", "The cut breaks 18.1 Sc–Se (2.73 to 2.84 Å) and 2.3 Sc–Si (2.70 Å) bonds per nm², for the two new faces together.", "The slab is bare and stoichiometric. A learned potential (PET-OMat) chose its cut and starting positions, from which r²SCAN relaxed it. A reconstruction may have been missed, and no other thickness was tried."], "values": {"surface_energy_J_per_m2": 1.09, "work_function_eV": 3.15, "tensile_surface_stress_averaged_over_directions_N_per_m": 0.3, "outer_atoms_move_out_from_slab_middle_A": {"Sc": -0.42}}, "structure": {"cell": {"a": 6.743, "b": 11.587, "c": 6.688, "beta": 109.72}, "sites": [["Sc", "4c", 0.25, 0.25, 0], ["Sc", "8f", 0.2329, 0.0778, 0.4995], ["Si", "4e", 0, 0.9133, 0.25], ["Se", "4e", 0, 0.2538, 0.25], ["Se", "4e", 0, 0.5826, 0.25]], "relaxed_in": "r²SCAN", "starting_structure": "a calculated one from the Alexandria database", "slab": {"atoms": 48, "thickness_A": 11.1, "surface_cell": {"a": 8.63, "b": 10.24, "gamma": 90.1}}}, "ground_state": {"method": "r²SCAN", "program": "dft", "energy_above_hull_meV_per_atom": 0, "magnetic_order": "none"}, "notes_on_the_results": {"notes": ["Another cut of this face gives 1.03 J/m², as the mean of its two sides.", "Another cut of this face gives 1.06 J/m², as the mean of its two sides."]}, "run_times": {"this_property": ["The learned potential PET-OMat, first guess at the structure, which DFT may not use (12 atoms): 11 s on 4 vCPUs (AMD EPYC).", "The learned potential PET-OMat, screening and relaxations of candidate slabs, 3 runs (at most 112 atoms): from 33 s (1 face) to 4.0 min (17 faces) on 16 vCPUs (AMD EPYC), summing to 5.4 min.", "r²SCAN relaxation in a fixed cell, 5 runs (cell with vacuum): from 48 s (48 atoms, 20 k-points, 5 steps) to 92 s (48 atoms, 18 k-points, 4 steps) on 16 vCPUs (AMD EPYC), summing to 5.9 min.", "r²SCAN single point, 10 runs: from 43 s (12 atoms, 840 k-points) to 2.0 min (48 atoms, 45 k-points, cell with vacuum) on 16 vCPUs (AMD EPYC), summing to 12 min.", "Together these used 6.3 vCPU-hours.", "These runs were for 5 cuts of its faces together."]}}